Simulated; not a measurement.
{"formula": "Y3BiSe", "space_group": "Pnma", "property": "electric field gradients and quadrupole couplings", "method": {"name": "r²SCAN+rVV10", "program": "dft", "known_error": "In our tests on 74 crystals, none a known magnet or with a U, 83 quadrupole couplings lay typically 10% from the measured ones, but small ones can be far off, and in four salts with nearly degenerate d orbitals Fe's Mössbauer splittings were mostly 1.6 to 3 times too large."}, "notes": ["The gradients are for atoms at rest. Vzz is the tensor's principal value of largest size. A coupling is the size of eQVzz/h, for the isotope's tabulated quadrupole moment Q (Stone, IAEA, INDC(NDS)-0833, 2021, and for Bi arXiv:2503.19488). A site's number counts its element's sites in the structure's order. The gradients are calculated with harder PAW data than usual, which can change the gradients at elements other than Bi by about a tenth.", "Spin–orbit coupling is left out, which can move the gradients at and beside Bi. In our tests it moved some heavy elements' by next to nothing, and Bi's in Bi₂Se₃ by over half.", "The gradients are those of the magnetic state, whose order, uneven filling of the orbitals or slight distortion can give a site a gradient or an asymmetry that the structure's symmetry forbids. Where it makes a site's atoms differ, the largest is given. An NQR line leaves out the hyperfine field of that order, which would split it.", "The remaining notes are on the crystal's structure and ground state.", "r²SCAN+rVV10 can give a metal moments that are too large, or that the real one lacks, and can choose the wrong order."], "caution": "Some of these results are doubtful; see the notes after them.", "values": {"sites": {"Y1": {"Vzz_1e21_V_per_m2": -2.93, "asymmetry": 0.88}, "Y2": {"Vzz_1e21_V_per_m2": 1.59, "asymmetry": 0.53}, "Y3": {"Vzz_1e21_V_per_m2": -5.16, "asymmetry": 0.31}, "Bi": {"Vzz_1e21_V_per_m2": -26.2, "asymmetry": 0.7, "Vzz_axis": "along b", "isotope": "209Bi", "quadrupole_coupling_size_MHz": 267, "highest_NQR_line_MHz": 42.7}, "Se": {"Vzz_1e21_V_per_m2": 3.05, "asymmetry": 0.78}}}, "structure": {"cell": {"a": 8.843, "b": 4.158, "c": 14.888}, "sites": [["Y", "4c", 0.0307, 0.25, 0.1143], ["Y", "4c", 0.1578, 0.25, 0.5188], ["Y", "4c", 0.2987, 0.25, 0.7786], ["Bi", "4c", 0.4296, 0.25, 0.1759], ["Se", "4c", 0.164, 0.25, 0.9453]], "relaxed_in": "r²SCAN+rVV10", "starting_structure": "a calculated one from the Alexandria database"}, "ground_state": {"method": "r²SCAN+rVV10", "program": "dft", "energy_above_hull_meV_per_atom": 28, "magnetic_order": "antiferromagnetic", "kind_of_order_is_decided_in_this_method": false}, "notes_on_the_results": {"notes": ["By Löwdin's projections, Bi's p orbital along the axis of Vzz holds 1.32 electrons, and the two across it 1.27 each on average. These counts move charge from anions to cations, so they compare only between sites with like neighbours, and to about 0.03 electron. In our tests an imbalance of under 0.2 electron followed the gradient poorly.", "At Y1, Y2, Y3 and Se, a coarser mesh of k-points may change the gradient by up to a quarter, or by 0.04 × 10²¹ V/m² where it is small.", "Where the asymmetry is near 1, Vzz's sign and axis say little.", "The remaining notes are on the crystal's structure and ground state.", "The magnetic order is undecided, since the lowest states are too close to rank with confidence."]}, "run_times": {"this_property": ["r²SCAN+rVV10 single point with electric field gradients, 2 runs (20 atoms, spin-polarised, 800 eV cutoff): 9.8 min (180 k-points) and 30 min (330 k-points) on 16 vCPUs (AMD EPYC).", "r²SCAN+rVV10 single point (20 atoms, 180 k-points, spin-polarised): 3.8 min on 16 vCPUs (AMD EPYC).", "Together these used 12 vCPU-hours."]}}